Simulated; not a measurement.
{"material": "amorphous Co₈₉P₁₁", "nominal_atomic_percent": {"Co": 89.0, "P": 11.0}, "how_its_cells_were_made": "The learned potential PET-OMat-S 1.0 cooled 4 melts of about 100 atoms (starting temperature 1500 to 1800 K) at 17 to 170 K/ps, with its pressure corrected to DFT's, to 45% of their starting temperature, and then to 300 K in a few ps. VASP, in r²SCAN at one k-point, with collinear spin from a ferromagnetic start, then relaxed each glass's atoms and volume at 0 K. So fast a quench leaves more disorder than a real glass has, and the composition may really crystallise or unmix.", "cell": "Number 2 of 4. One cell's values scatter about the glass's.", "atoms_in_the_cell": {"Co": 89, "P": 11}, "structure": {"method": "A learned potential's quench, relaxed in r²SCAN by VASP.", "cubic_cell_side_angstrom": 10.311, "positions_angstrom": {"Co": [[4.37, 3.89, 6.28], [6.43, 2.7, 5.77], [6.54, 2.5, 9.39], [9.02, 5.6, 4.51], [2.86, 6.05, 5.66], [1.05, 3.22, 9.36], [5.68, 6.96, 8.67], [6.74, 6.58, 0.71], [8.98, 7.46, 0.8], [7.63, 4.17, 0.48], [7.03, 0.36, 5.89], [8.38, 0.45, 3.67], [7.17, 7.06, 4.87], [5.52, 7.12, 2.79], [8.22, 0.8, 9.53], [10.08, 5.95, 2.43], [2.29, 1.9, 3.55], [3.76, 6.02, 1.35], [1.77, 0.05, 2.04], [0.53, 5.12, 5.73], [8.03, 5.9, 9.02], [4.04, 1.3, 2.05], [4.13, 1.69, 9.78], [10.25, 1.59, 2.66], [5.16, 1.57, 7.4], [8.98, 3.23, 9.12], [3.08, 7.63, 9.39], [8.47, 4.4, 6.69], [7.13, 8.84, 1.73], [8.31, 4.13, 2.71], [7.97, 2.02, 7.38], [8.05, 1.85, 1.32], [10.22, 5.11, 8.04], [5.23, 0.71, 4.31], [6.85, 2.48, 3.43], [5.05, 8.11, 0.4], [6.68, 9.14, 4.06], [1.17, 9.2, 10.29], [2.33, 8.56, 5.62], [9.44, 0.71, 5.98], [9.89, 5.33, 0.01], [3.41, 3.95, 10.31], [4.75, 8.15, 4.89], [8.7, 8.85, 5.4], [1.52, 4.62, 1.31], [3.82, 5.51, 8.09], [9.91, 3.36, 1.18], [1.52, 6.93, 7.35], [9.31, 6.91, 6.68], [0.31, 3.87, 3.48], [7.18, 8.61, 9.56], [0.18, 0.8, 8.17], [4.7, 9.34, 2.43], [6.67, 4.66, 4.63], [5.22, 6.16, 6.13], [3.42, 3.81, 2.35], [1.24, 6.89, 0.7], [4.69, 3.04, 4.01], [10.17, 7.44, 8.94], [3.05, 7.53, 3.5], [8.69, 2.93, 4.89], [2.04, 2.25, 1.13], [0.57, 7.29, 4.74], [1.94, 5.48, 3.5], [4.34, 5.43, 4.0], [4.14, 9.99, 6.33], [0.14, 2.84, 6.93], [5.55, 4.92, 9.99], [5.86, 4.74, 2.27], [8.95, 8.07, 3.29], [0.39, 8.99, 6.77], [6.32, 8.55, 6.77], [9.6, 9.77, 1.77], [2.7, 2.21, 7.68], [4.79, 9.4, 8.64], [5.59, 2.76, 1.2], [5.95, 0.31, 0.27], [6.34, 4.49, 7.62], [3.86, 7.78, 7.18], [0.37, 9.86, 4.15], [10.28, 1.22, 0.26], [2.2, 3.5, 5.3], [2.36, 9.62, 8.05], [3.05, 10.02, 4.01], [1.87, 5.52, 9.37], [8.62, 9.46, 7.71], [1.74, 0.7, 5.99], [3.45, 9.96, 0.27], [0.87, 8.16, 2.54]], "P": [[4.63, 3.41, 8.5], [3.72, 1.77, 5.61], [1.98, 4.32, 7.4], [9.35, 9.3, 9.86], [2.92, 8.18, 1.41], [1.99, 1.04, 9.51], [0.43, 2.06, 4.8], [6.63, 0.17, 8.19], [6.41, 0.59, 2.39], [7.69, 6.33, 2.71], [7.21, 6.46, 7.02]]}}, "density": {"method": "The volume that VASP's r²SCAN gave after the learned potential's quench.", "known_error": "Against 31 measured amorphous metals it was 3% high on average, and its root-mean-square error in a change was 9%.", "g_per_cm3": 8.46}}